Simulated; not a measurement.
{"series": "Ions by the loss of OMe from MH3(OMe), in the gas", "what_changes": "the central atom, M", "about": "These values are gathered from the members' own records, and the series may have further members that aren't given here. A pair of members is compared in the methods that have both. The methods disagree on it if two put it in opposite orders, each by more than any stated margin, and it's otherwise too close to tell if one is within that margin. Signs are counted likewise. A percentage is null where the mean size is within the margin. Agreement between methods doesn't show that they're right.", "quantities": [{"quantity": "the threshold at 0 K of dissociative attachment, with the electron on what is lost, in eV", "methods_and_checks": ["A threshold is the least energy that an electron has to bring for the parts at rest, with no barrier or resonance calculated, and a negative one means that the step gives out energy. Single points in PySCF, in a triple-zeta basis with diffuse functions (quadruple zeta for CCSD(T)), on ωB97X-D3(BJ) structures, with a shared spin–orbit shift and, unless the value is vertical, zero-point energy. A member may never have been made. Each ion has the lowest form that any start reached. Other isomers weren't searched for, and may lie lower. Thresholds of attachment aren't checked against measurements."], "members": [{"member": "e⁻ + SiH3(OMe) → SiH3 + OCH3⁻", "ωB97M-V": 3.22, "PBE0-D3(BJ)": 3.02, "r²SCAN-D4": 2.95, "B2GP-PLYP-D3(BJ)": 3.19, "CCSD(T)": 3.19}, {"member": "e⁻ + GeH3(OMe) → GeH3 + OCH3⁻", "ωB97M-V": 2.17, "PBE0-D3(BJ)": 2.11, "r²SCAN-D4": 2.04, "B2GP-PLYP-D3(BJ)": 2.25, "CCSD(T)": 2.24}, {"member": "e⁻ + SnH3(OMe) → SnH3 + OCH3⁻", "ωB97M-V": 1.75, "PBE0-D3(BJ)": 1.69, "r²SCAN-D4": 1.64, "B2GP-PLYP-D3(BJ)": 1.81, "CCSD(T)": 1.82}], "agreement": {"margin": 0.05, "all methods": {"on_each_member's_sign": {"agree": 3, "disagree": 0}, "on_each_pair's_order": {"agree": 3, "disagree": 0}}, "PBE0-D3(BJ) against ωB97M-V": {"on_each_member's_sign": {"agree": 3, "disagree": 0}, "on_each_pair's_order": {"agree": 3, "disagree": 0}, "mean_difference": -0.107, "mean_absolute_difference_as_percent_of_the_mean_size": 4.5, "mean_absolute_difference_in_changes_between_members_as_percent_of_their_mean_size": 9.5}, "r²SCAN-D4 against ωB97M-V": {"on_each_member's_sign": {"agree": 3, "disagree": 0}, "on_each_pair's_order": {"agree": 3, "disagree": 0}, "mean_difference": -0.17, "mean_absolute_difference_as_percent_of_the_mean_size": 7.1, "mean_absolute_difference_in_changes_between_members_as_percent_of_their_mean_size": 10.9}, "B2GP-PLYP-D3(BJ) against ωB97M-V": {"on_each_member's_sign": {"agree": 3, "disagree": 0}, "on_each_pair's_order": {"agree": 3, "disagree": 0}, "mean_difference": 0.0367, "mean_absolute_difference_as_percent_of_the_mean_size": 2.4, "mean_absolute_difference_in_changes_between_members_as_percent_of_their_mean_size": 7.5}, "CCSD(T) against ωB97M-V": {"on_each_member's_sign": {"agree": 3, "disagree": 0}, "on_each_pair's_order": {"agree": 3, "disagree": 0}, "mean_difference": 0.0367, "mean_absolute_difference_as_percent_of_the_mean_size": 2.4, "mean_absolute_difference_in_changes_between_members_as_percent_of_their_mean_size": 6.8}}}, {"quantity": "the threshold at 0 K of dissociative ionisation, in eV", "methods_and_checks": ["A threshold is the least energy that an electron has to bring for the parts at rest, with no barrier or resonance calculated, and a negative one means that the step gives out energy. Single points in PySCF, in a triple-zeta basis with diffuse functions (quadruple zeta for CCSD(T)), on ωB97X-D3(BJ) structures, with a shared spin–orbit shift and, unless the value is vertical, zero-point energy. A member may never have been made. Each ion has the lowest form that any start reached. Other isomers weren't searched for, and may lie lower. The check that follows covers only the members that are marked as within it. On 16 measured thresholds of dissociative ionisation (of halomethanes, three hydrides and three carbonyls), ωB97M-V is off by a mean of 0.25 eV (2.1%), which passes the limit of 3% that was set beforehand, as do its trends."], "members": [{"member": "e⁻ + SiH3(OMe) → SiH3⁺ + OCH3 + 2 e⁻", "ωB97M-V": 12.66, "PBE0-D3(BJ)": 12.62, "r²SCAN-D4": 12.68, "B2GP-PLYP-D3(BJ)": 12.71, "CCSD(T)": 12.83}, {"member": "e⁻ + GeH3(OMe) → GeH3⁺ + OCH3 + 2 e⁻", "ωB97M-V": 11.53, "PBE0-D3(BJ)": 11.5, "r²SCAN-D4": 11.58, "B2GP-PLYP-D3(BJ)": 11.65, "CCSD(T)": 11.75}, {"member": "e⁻ + SnH3(OMe) → SnH3⁺ + OCH3 + 2 e⁻", "ωB97M-V": 10.78, "PBE0-D3(BJ)": 10.69, "r²SCAN-D4": 10.77, "B2GP-PLYP-D3(BJ)": 10.87, "CCSD(T)": 10.98}], "agreement": {"margin": 0.05, "all methods": {"on_each_member's_sign": {"agree": 3, "disagree": 0}, "on_each_pair's_order": {"agree": 3, "disagree": 0}}, "PBE0-D3(BJ) against ωB97M-V": {"on_each_member's_sign": {"agree": 3, "disagree": 0}, "on_each_pair's_order": {"agree": 3, "disagree": 0}, "mean_difference": -0.0533, "mean_absolute_difference_as_percent_of_the_mean_size": 0.5, "mean_absolute_difference_in_changes_between_members_as_percent_of_their_mean_size": 3.2}, "r²SCAN-D4 against ωB97M-V": {"on_each_member's_sign": {"agree": 3, "disagree": 0}, "on_each_pair's_order": {"agree": 3, "disagree": 0}, "mean_difference": 0.02, "mean_absolute_difference_as_percent_of_the_mean_size": 0.2, "mean_absolute_difference_in_changes_between_members_as_percent_of_their_mean_size": 3.2}, "B2GP-PLYP-D3(BJ) against ωB97M-V": {"on_each_member's_sign": {"agree": 3, "disagree": 0}, "on_each_pair's_order": {"agree": 3, "disagree": 0}, "mean_difference": 0.0867, "mean_absolute_difference_as_percent_of_the_mean_size": 0.7, "mean_absolute_difference_in_changes_between_members_as_percent_of_their_mean_size": 3.7}, "CCSD(T) against ωB97M-V": {"on_each_member's_sign": {"agree": 3, "disagree": 0}, "on_each_pair's_order": {"agree": 3, "disagree": 0}, "mean_difference": 0.197, "mean_absolute_difference_as_percent_of_the_mean_size": 1.7, "mean_absolute_difference_in_changes_between_members_as_percent_of_their_mean_size": 2.7}}}, {"quantity": "the threshold at 0 K of dissociative attachment, with the electron on what remains, in eV", "methods_and_checks": ["A threshold is the least energy that an electron has to bring for the parts at rest, with no barrier or resonance calculated, and a negative one means that the step gives out energy. Single points in PySCF, in a triple-zeta basis with diffuse functions (quadruple zeta for CCSD(T)), on ωB97X-D3(BJ) structures, with a shared spin–orbit shift and, unless the value is vertical, zero-point energy. A member may never have been made. Each ion has the lowest form that any start reached. Other isomers weren't searched for, and may lie lower. Thresholds of attachment aren't checked against measurements."], "members": [{"member": "e⁻ + SiH3(OMe) → SiH3⁻ + OCH3", "ωB97M-V": 3.24, "PBE0-D3(BJ)": 3.08, "r²SCAN-D4": 3.07, "B2GP-PLYP-D3(BJ)": 3.45, "CCSD(T)": 3.36}, {"member": "e⁻ + GeH3(OMe) → GeH3⁻ + OCH3", "ωB97M-V": 2.0, "PBE0-D3(BJ)": 1.91, "r²SCAN-D4": 1.85, "B2GP-PLYP-D3(BJ)": 2.23, "CCSD(T)": 2.17}, {"member": "e⁻ + SnH3(OMe) → SnH3⁻ + OCH3", "ωB97M-V": 1.35, "PBE0-D3(BJ)": 1.23, "r²SCAN-D4": 1.18, "B2GP-PLYP-D3(BJ)": 1.49, "CCSD(T)": 1.47}], "agreement": {"margin": 0.05, "all methods": {"on_each_member's_sign": {"agree": 3, "disagree": 0}, "on_each_pair's_order": {"agree": 3, "disagree": 0}}, "PBE0-D3(BJ) against ωB97M-V": {"on_each_member's_sign": {"agree": 3, "disagree": 0}, "on_each_pair's_order": {"agree": 3, "disagree": 0}, "mean_difference": -0.123, "mean_absolute_difference_as_percent_of_the_mean_size": 5.6, "mean_absolute_difference_in_changes_between_members_as_percent_of_their_mean_size": 3.7}, "r²SCAN-D4 against ωB97M-V": {"on_each_member's_sign": {"agree": 3, "disagree": 0}, "on_each_pair's_order": {"agree": 3, "disagree": 0}, "mean_difference": -0.163, "mean_absolute_difference_as_percent_of_the_mean_size": 7.4, "mean_absolute_difference_in_changes_between_members_as_percent_of_their_mean_size": 1.1}, "B2GP-PLYP-D3(BJ) against ωB97M-V": {"on_each_member's_sign": {"agree": 3, "disagree": 0}, "on_each_pair's_order": {"agree": 3, "disagree": 0}, "mean_difference": 0.193, "mean_absolute_difference_as_percent_of_the_mean_size": 8.8, "mean_absolute_difference_in_changes_between_members_as_percent_of_their_mean_size": 4.8}, "CCSD(T) against ωB97M-V": {"on_each_member's_sign": {"agree": 3, "disagree": 0}, "on_each_pair's_order": {"agree": 3, "disagree": 0}, "mean_difference": 0.137, "mean_absolute_difference_as_percent_of_the_mean_size": 6.2, "mean_absolute_difference_in_changes_between_members_as_percent_of_their_mean_size": 2.6}}}]}